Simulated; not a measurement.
{"formula": "NpHBr2", "space_group": "P6_3/mmc", "property": "electric field gradients and quadrupole couplings", "method": {"name": "r²SCAN+rVV10", "program": "dft", "known_error": "In our tests on 74 crystals, none a known magnet or with a U, 83 quadrupole couplings lay typically 10% from the measured ones, but small ones can be far off, and in four salts with nearly degenerate d orbitals Fe's Mössbauer splittings were mostly 1.6 to 3 times too large."}, "notes": ["The gradients are for atoms at rest. Vzz is the tensor's principal value of largest size. A coupling is the size of eQVzz/h, for the isotope's tabulated quadrupole moment Q (Stone, IAEA, INDC(NDS)-0833, 2021).", "Spin–orbit coupling is left out, which can move the gradients at and beside Np. In our tests it moved some heavy elements' by next to nothing, and Bi's in Bi₂Se₃ by over half.", "The gradients are those of the magnetic state, whose order, uneven filling of the orbitals or slight distortion can give a site a gradient or an asymmetry that the structure's symmetry forbids. Where it makes a site's atoms differ, the largest is given. An NQR line leaves out the hyperfine field of that order, which would split it.", "Our tests had no ²H.", "The remaining notes are on the crystal's structure and ground state.", "A partly filled 5f shell has several states in r²SCAN, and a calculation can end in one that is up to 0.1 eV per atom above the lowest, with another gap and another ranking of the magnetic orders.", "The ground state's moments on neptunium are the spins alone, without the orbital moments that spin–orbit coupling brings. The real moments on neptunium, and their order, may be quite different, or they may vanish.", "r²SCAN puts the filled 5f levels of neptunium too high and the empty ones too low, so the real gap may be much wider than r²SCAN's, as it was by 1.5 to 2 eV in our tests of three dioxides.", "With spin–orbit coupling a gap in r²SCAN+rVV10 is usually too narrow, so it needn't be nearer the real one than the gap without.", "r²SCAN+rVV10 can choose the wrong magnetic order, or give one to a crystal that really has none."], "caution": "The crystal's structure or ground state is in some doubt; see the notes after the results.", "structure": {"cell": {"a": 3.961, "c": 13.968}, "sites": [["Np", "2b", 0, 0, 0.25], ["H", "2c", "1/3", "2/3", 0.25], ["Br", "4f", "1/3", "2/3", 0.6109]], "relaxed_in": "r²SCAN+rVV10", "starting_structure": "a calculated one from the Open Quantum Materials Database"}, "values": {"sites": {"Np": {"Vzz_1e21_V_per_m2": null}, "H": {"Vzz_1e21_V_per_m2": -0.46, "asymmetry": 0.02, "isotope": "2H", "quadrupole_coupling_size_MHz": 0.031, "highest_NQR_line_MHz": 0.024}, "Br": {"Vzz_1e21_V_per_m2": 3.87, "asymmetry": 0.21, "Vzz_axis": "along c", "isotope": "79Br", "quadrupole_coupling_size_MHz": 28.9, "highest_NQR_line_MHz": 14.5}}}, "ground_state": {"method": "r²SCAN+rVV10", "program": "dft", "energy_above_hull_meV_per_atom": 6, "magnetic_order": "antiferromagnetic"}, "notes_on_the_results": {"notes": ["In 10²¹ V/m², Vzz comes out as +20.8 (asymmetry 0.20) at Np. That isn't given as a value, since the f shell may be partly filled, and this calculation can't be relied on for which of its orbitals are filled.", "By Löwdin's projections, Br's p orbital along the axis of Vzz holds 1.74 electrons, and the two across it 1.76 each on average. These counts move charge from anions to cations, so they compare only between sites with like neighbours, and to about 0.03 electron. In our tests an imbalance of under 0.2 electron followed the gradient poorly.", "The remaining notes are on the crystal's structure and ground state.", "In its magnetic order, a distortion shifts atoms by up to 0.01 Å, which is averaged out in the structure that is given."]}, "run_times": {"this_property": ["r²SCAN+rVV10 single point with electric field gradients (16 atoms, 96 k-points, spin-polarised): 24 s on 16 vCPUs (AMD EPYC).", "r²SCAN+rVV10 single point (16 atoms, 96 k-points, spin-polarised): 56 s on 16 vCPUs (Intel Xeon).", "Together these used 21 vCPU-minutes."]}}